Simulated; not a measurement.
{"formula": "Ti2VO5", "space_group": "C2/c", "property": "Bader charges", "method": {"name": "r²SCAN+U (U = 1.4 eV on Ti and 1 eV on V), with Bader's analysis of the density", "program": "our DFT code", "known_error": "In our tests on over 100 crystals, our DFT code's and VASP's mean charges of an element differed by 0.01 e in the median, and by about 0.3 e at most, in perchlorates, where our DFT code's match a calculation with all the electrons."}, "notes": ["Sites are numbered by element in the order of the structure's list, and are given only where an element's atoms differ by 0.05 e or more.", "A Bader charge is not an oxidation state: in a salt it's usually smaller, and in an alloy it also counts how the atoms share the space.", "Our own script averages the atoms' charges, and gives any maximum of the density on a bond between two like atoms of a non-metal or metalloid to those atoms.", "The remaining notes are on the crystal's structure and ground state.", "In our tests on oxides, the gap in r²SCAN with a U missed measured ones by 0.5 eV on average, and was about as often too wide as too narrow.", "r²SCAN+U can choose the wrong magnetic order, or give one to a crystal that really has none."], "structure": {"cell": {"a": 10.082, "b": 5.119, "c": 7.095, "beta": 110.76}, "sites": [["Ti", "8f", 0.1321, 0.4853, 0.2159], ["V", "4a", 0, 0, 0], ["O", "4e", 0, 0.2132, 0.25], ["O", "8f", 0.0845, 0.3533, 0.9427], ["O", "8f", 0.1953, 0.1714, 0.6639]], "relaxed_in": "r²SCAN+U (U = 1.4 eV on Ti and 1 eV on V)", "starting_structure": "a calculated one from the Open Quantum Materials Database"}, "values": {"mean_charges_e": {"Ti": 2.33, "V": 1.68, "O": -1.27}, "charges_of_unlike_sites_e": {"O1": -1.3, "O2": -1.3, "O3": -1.23}, "mean_basin_volumes_Å3": {"Ti": 7.1, "V": 9.2, "O": 12.4}}, "ground_state": {"method": "r²SCAN+U", "program": "our DFT code", "energy_above_hull_meV_per_atom": 11, "magnetic_order": "antiferromagnetic"}, "run_times": {"this_property": ["Our DFT code, r²SCAN+U single point with Bader charges (32 atoms, 120 k-points, spin-polarised): 62 s on 16 vCPUs (AMD EPYC)."]}}